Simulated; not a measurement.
{"formula": "WB", "space_group": "Cmcm", "property": "Raman spectrum", "method": {"name": "harmonic modes at Γ, from force constants by perturbation theory in r²SCAN", "program": "The DFT code, with our own scripts for the modes and their symmetries", "known_error": "In our tests on 8 metals, half of 23 measured Raman lines were met within 2.1%, but three were 13 to 15% off."}, "notes": ["Only a few kinds of bond are examined in naming a mode's motion, so it may also stretch others.", "The lines' areas aren't calculated.", "The k-points can move a metal's low modes far: in our tests a denser mesh raised one by half in one metal, and made a large imaginary one real in another.", "The values leave out spin–orbit coupling.", "The remaining notes are on the crystal's structure and ground state.", "A real form can lie above another if it is made at high pressure or temperature. DFT can also misrank two forms, as r²SCAN puts rutile above anatase, and hcp Co above bcc."], "caution": "Some of these results are doubtful; see the notes after them.", "structure": {"cell": {"a": 3.161, "b": 8.456, "c": 3.096}, "sites": [["W", "4c", 0, 0.1446, 0.25], ["B", "4c", 0, 0.4387, 0.25]], "relaxed_in": "r²SCAN", "starting_structure": "a calculated one from the Materials Project"}, "values": {"lines_allowed_by_symmetry": 6, "strongest_line_cm-1": null, "strongest_line_percent_of_area": null, "strongest_line_efficiency_1e-9_per_cm_per_sr": null, "total_efficiency_1e-9_per_cm_per_sr": null, "lines": [{"frequency_cm-1": 159, "symmetry": "B1g", "kinetic_energy_and_motion": "W 100%"}, {"frequency_cm-1": 168, "symmetry": "B3g", "kinetic_energy_and_motion": "W 99%"}, {"frequency_cm-1": 203, "symmetry": "Ag", "kinetic_energy_and_motion": "W 99%"}, {"frequency_cm-1": 561, "symmetry": "B1g", "kinetic_energy_and_motion": "B 100%"}, {"frequency_cm-1": 591, "symmetry": "Ag", "kinetic_energy_and_motion": "B 99%; stretches B–B"}, {"frequency_cm-1": 670, "symmetry": "B3g", "kinetic_energy_and_motion": "B 99%; stretches B–B"}], "optical_modes_by_where_symmetry_allows_them": {"Raman": "2Ag + 2B1g + 2B3g", "infrared": "B1u + B2u + B3u"}}, "ground_state": {"method": "r²SCAN", "program": "dft", "energy_above_hull_meV_per_atom": 15, "magnetic_order": "none"}, "notes_on_the_results": {"notes": ["In r²SCAN the crystal has no gap, so any laser would be in resonance.", "A separate calculation of its harmonic spectrum, by frozen waves, found no imaginary mode at its own wavevectors.", "The remaining notes are on the crystal's structure and ground state.", "The crystal lies 15 meV per atom above another structure of this formula, a measured one (COD 9008954) in space group I4_1/amd."]}, "run_times": {"this_property": ["r²SCAN DFPT Γ-point phonons with their ground state (4 atoms, 5,040 k-points): 2.5 min on 16 vCPUs (AMD EPYC)."]}}